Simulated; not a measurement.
{"formula": "KYHgS3", "space_group": "Cmcm", "property": "refractive index and optical absorption", "method": {"name": "r²SCAN+rVV10 by independent particles, moved to HSE06's gap, without excitons, local fields, phonons or spin–orbit coupling", "program": "dft", "known_error": "In our tests on 54 crystals with direct gaps over 1.2 eV, it missed the refractive index measured below the gap by 3% on average, while Abbe numbers were about a quarter too high, and absorption near the edge was often only half the measured."}, "notes": ["If p, d or f levels of Hg form a band edge, spin–orbit coupling mixes them, which can shrink the spread between polarisations.", "The onsets share the error of HSE06's gap. In our tests on 150 semiconductors to which it gave 1 to 4 eV, HSE06 missed the measured gap by 0.3 eV on average, and was up to about 1 eV too narrow in ionic ones.", "The remaining notes are on the crystal's structure and ground state.", "The gap in r²SCAN+rVV10 is typically 20 to 30% too narrow, by our tests."], "structure": {"cell": {"a": 4.077, "b": 14.09, "c": 10.627}, "sites": [["K", "4c", 0, 0.2633, 0.25], ["Y", "4a", 0, 0, 0], ["Hg", "4c", 0, 0.5557, 0.25], ["S", "4c", 0, 0.936, 0.25], ["S", "8f", 0, 0.3699, 0.5414]], "relaxed_in": "r²SCAN+rVV10", "starting_structure": "a calculated one from the Alexandria database"}, "values": {"refractive_index_at_long_wavelengths": 2.3, "electronic_permittivity": 5.29, "refractive_index_at_589_nm": 2.43, "refractive_index_at_589_nm_by_polarisation": {"along a": 2.42, "along b": 2.32, "along c": 2.55}, "birefringence_at_long_wavelengths": 0.196, "birefringence_at_589_nm": 0.235, "abbe_number": 12, "onset_of_direct_absorption_at_1_per_μm_eV": 2.96, "onset_above_band_gap_eV": 0.07, "onset_of_direct_absorption_at_10_per_μm_eV": 3.87, "direct_absorption_at_589_nm_per_μm": 0, "efficiency_of_an_ideal_solar_cell_0.5_μm_thick_by_direct_absorption_percent": 5.0}, "ground_state": {"method": "r²SCAN+rVV10", "program": "dft", "energy_above_hull_meV_per_atom": 68, "magnetic_order": "none"}, "notes_on_the_results": {"notes": ["Every transition is moved up by 0.65 eV, which makes the least direct gap 2.89 eV, as in HSE06. That is also its band gap.", "The transition across r²SCAN+rVV10's least direct gap, at Γ, is allowed: its Kane energy 2|p|²/m is 1.35 eV, as a mean over polarisations (0.00 along a, 4.1 along b and 0.00 along c). Another strong transition lies only 0.06 eV higher, and isn't counted.", "Some polarisation reaches 1 per μm at 2.91 eV, and at 3.12 eV all of them do, a spread of 0.21 eV. By axis, it is first reached at 2.96 eV along a, 2.91 eV along b and 3.12 eV along c.", "Up to 10 eV, the mean ε₂, smoothed by 0.1 eV, has peaks of 8.6 at 4.8 eV and 6.8 at 6.9 eV.", "Sunlight (AM1.5G) offers 2.5 mA/cm² above the band gap of 2.89 eV, of which a film 500 nm thick on a mirror, with no reflection at its front, absorbs 2.1. With only the radiative loss of a perfect absorber with that gap, a film's efficiency would be 5.0%."]}, "run_times": {"this_property": ["HSE06 single point (12 atoms, 48 k-points): 9 s on 16 vCPUs (AMD EPYC).", "r²SCAN+rVV10 single point with independent-particle optics (12 atoms, 81 k-points, 124 bands, k·p interpolation between the k-points): 2.2 min on 4 vCPUs (Intel Xeon).", "r²SCAN+rVV10 single point with independent-particle optics (12 atoms, 81 k-points, 1 k-point for the optics, 32 empty bands): 34 s on 4 vCPUs (Intel Xeon).", "Together these used 13 vCPU-minutes."]}}